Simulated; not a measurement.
{"formula": "C10H6F4I2N2S", "space_group": "P-1", "property": "Bader charges", "method": {"name": "r²SCAN+rVV10, with Bader's analysis of the density", "program": "our DFT code", "known_error": "In our tests on over 100 crystals, our DFT code's and VASP's mean charges of an element differed by 0.01 e in the median, and by about 0.3 e at most, in perchlorates, where our DFT code's match a calculation with all the electrons."}, "notes": ["Sites are numbered by element in the order of the structure's list, and are given only where an element's atoms differ by 0.05 e or more.", "A Bader charge is not an oxidation state: in a salt it's usually smaller, and in an alloy it also counts how the atoms share the space.", "Our own script averages the atoms' charges, and gives any maximum of the density on a bond between two like atoms of a non-metal or metalloid to those atoms.", "The values leave out spin–orbit coupling.", "The remaining notes are on the crystal's structure and ground state.", "In a crystal of molecules, the gap in r²SCAN+rVV10 was typically 35 to 45% narrower than by G₀W₀ in our tests."], "structure": {"cell": {"a": 7.373, "b": 7.979, "c": 11.356, "alpha": 83.49, "beta": 83.29, "gamma": 84.8}, "sites": [["C", "2i", 0.0332, 0.2977, 0.2971], ["C", "2i", 0.0685, 0.2627, 0.5064], ["C", "2i", 0.0948, 0.8151, 0.4742], ["C", "2i", 0.1334, 0.3204, 0.3895], ["C", "2i", 0.1301, 0.7797, 0.6819], ["C", "2i", 0.1493, 0.7835, 0.0473], ["C", "2i", 0.1845, 0.9216, 0.0974], ["C", "2i", 0.1958, 0.8358, 0.5664], ["C", "2i", 0.4435, 0.7521, 0.0832], ["C", "2i", 0.4601, 0.0205, 0.1727], ["H", "2i", 0.0247, 0.7486, 0.0191], ["H", "2i", 0.0971, 1.0307, 0.1211], ["H", "2i", 0.3278, 0.568, 0.0027], ["H", "2i", 0.3964, 0.1472, 0.1518], ["H", "2i", 0.3968, 0.9864, 0.8642], ["H", "2i", 0.4527, 0.9894, 0.2691], ["N", "2i", 0.3097, 0.6814, 0.0389], ["N", "2i", 0.3661, 0.9017, 0.1188], ["S", "2i", 0.3368, 0.3287, 0.9085], ["I", "2i", 0.1991, 0.2868, 0.6592], ["I", "2i", 0.3709, 0.4483, 0.3448], ["F", "2i", 0.0882, 0.3519, 0.1837], ["F", "2i", 0.1608, 0.8767, 0.3647], ["F", "2i", 0.2229, 0.7982, 0.7728], ["F", "2i", 0.352, 0.9101, 0.5435]], "relaxed_in": "r²SCAN+rVV10", "starting_structure": "a measured one from the Crystallography Open Database"}, "values": {"mean_charges_e": {"C": 0.41, "H": 0.16, "N": -1.32, "S": -0.12, "I": 0.23, "F": -0.68}, "charges_of_unlike_sites_e": {"C1": 0.6, "C2": -0.15, "C3": 0.59, "C4": -0.16, "C5": 0.63, "C6": 0.42, "C7": 0.4, "C8": 0.65, "C9": 0.74, "C10": 0.32, "H1": 0.14, "H2": 0.12, "H3": 0.5, "H4": 0.07, "H5": 0.08, "H6": 0.07}, "mean_basin_volumes_Å3": {"C": 9.2, "H": 5.6, "N": 12.4, "S": 30.6, "I": 42.1, "F": 15.5}}, "ground_state": {"method": "r²SCAN+rVV10", "program": "our DFT code", "energy_above_hull_meV_per_atom": 338, "magnetic_order": "none"}, "notes_on_the_results": {"notes": ["The remaining notes are on the crystal's structure and ground state.", "Its volume ends 7% smaller than in the measured structure from which it began. The calculation leaves out thermal and zero-point expansion."]}, "run_times": {"this_property": ["Our DFT code, r²SCAN+rVV10 single point with Bader charges (50 atoms, 72 k-points): 72 s on 16 vCPUs (Intel Xeon)."]}}